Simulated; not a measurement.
{"formula": "Ba2PtAg3", "space_group": "Fmmm", "property": "electric field gradients and quadrupole couplings", "method": {"name": "r²SCAN", "program": "dft", "known_error": "These runs use's own PAW data, which differ from the ground state's."}, "notes": ["The gradients are for atoms at rest. Vzz is the tensor's principal value of largest size. A coupling is the size of eQVzz/h, for the isotope's tabulated quadrupole moment Q (Stone, IAEA, INDC(NDS)-0833, 2021). A site's number counts its element's sites in the structure's order.", "Spin–orbit coupling is left out, which can move the gradients at and beside Pt. In our tests it moved some heavy elements' by next to nothing, and Bi's in Bi₂Se₃ by over half.", "We haven't compared a gradient at Pt with measurement, so the known error doesn't cover it."], "caution": "Some of these results are doubtful; see the notes after them.", "values": {"sites": {"Ba1": {"Vzz_1e21_V_per_m2": -3.18, "asymmetry": 0.98, "isotope": "137Ba", "quadrupole_coupling_size_MHz": 18.2, "highest_NQR_line_MHz": 10.4}, "Ba2": {"Vzz_1e21_V_per_m2": 3.43, "asymmetry": 0.67, "isotope": "137Ba", "quadrupole_coupling_size_MHz": 19.6, "highest_NQR_line_MHz": 10.5}, "Pt": {"Vzz_1e21_V_per_m2": 17.8, "asymmetry": 0.16, "Vzz_axis": "along a"}, "Ag1": {"Vzz_1e21_V_per_m2": 10.8, "asymmetry": 0.45}, "Ag2": {"Vzz_1e21_V_per_m2": 11.2, "asymmetry": 0.41}}}, "structure": {"cell": {"a": 8.716, "b": 9.546, "c": 16.375}, "sites": [["Ba", "8f", 0.25, 0.25, 0.25], ["Ba", "8g", 0.2421, 0, 0], ["Pt", "8i", 0, 0, 0.1641], ["Ag", "8i", 0, 0, 0.3309], ["Ag", "16m", 0, 0.2494, 0.4158]], "relaxed_in": "r²SCAN", "starting_structure": "a calculated one from the Alexandria database"}, "ground_state": {"method": "r²SCAN", "program": "dft", "energy_above_hull_meV_per_atom": 32, "magnetic_order": "none"}, "notes_on_the_results": {"notes": ["By Löwdin's projections in the DFT code, Pt's d orbitals hold 9.30 electrons, and dxy + dx²−y² − (dxz + dyz)/2 − dz² is −0.03, with z along the axis of Vzz. These counts move charge from anions to cations, so they compare only between sites with like neighbours, and to about 0.03 electron. A positive imbalance makes Vzz more positive, but uneven p orbitals, which aren't counted, often outweigh it.", "The gradient at Pt is what is left of large parts that cancel.", "At Ba1, Ba2, Ag1 and Ag2, a coarser mesh of k-points may change the gradient by up to a quarter, or by 0.04 × 10²¹ V/m² where it is small.", "Where the asymmetry is near 1, Vzz's sign and axis say little."]}, "run_times": {"this_property": ["r²SCAN single point with electric field gradients (12 atoms, 600 k-points): 2.6 min on 4 vCPUs (Intel Xeon).", "r²SCAN single point with electric field gradients on a coarser k-mesh as a check (12 atoms, 252 k-points): 86 s on 4 vCPUs (Intel Xeon).", "r²SCAN single point (12 atoms, 252 k-points): 19 s on 16 vCPUs (AMD EPYC).", "Together these used 21 vCPU-minutes."]}}